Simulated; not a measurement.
{"formula": "CuAlCOCl4", "space_group": "P-1", "property": "relaxed structure and formation energy", "method": {"name": "r²SCAN+rVV10", "program": "dft", "known_error": "On crystals of molecules or chains in our tests, it missed measured formation enthalpies by 0.07 eV per atom and volumes by 3% on average. Its competing phases and elements may have used any of our builds. Put on one zero, their energies agreed within 0.13 meV per atom in nine of ten, but about one magnetic run in fifty ended in another state."}, "notes": ["The hull is built from a list of measured and predicted phases of these elements, in the same method. Most of those were relaxed by a learned potential and then loosely by DFT, which in a few left the potential's cell as it was.", "In our tests the cohesive energies of 22 transition metals missed by 0.4 eV per atom on average, and a compound carries its elements' errors in proportion.", "A label such as Cl1 counts that element's sites, in the structure's order.", "Our list of phases has no other structure of this formula, so none was compared.", "r²SCAN binds monovalent Cu in halides too weakly against divalent Cu and the metal, by 0.3 to 0.5 eV for each Cu atom in our tests against measurement. So it makes the real CuCl, CuBr and CuI unstable, and halides with less Cu too stable.", "r²SCAN+rVV10 puts Cu's and Ag's filled d levels too high, so such a compound's gap is typically 1 to 2 eV too narrow, and can close."], "caution": "Some of these results are doubtful; see the notes after them.", "structure": {"cell": {"a": 6.889, "b": 6.664, "c": 8.443, "alpha": 69.93, "beta": 84.7, "gamma": 86.1}, "sites": [["Cu", "2i", 0.2421, 0.0266, 0.2256], ["Al", "2i", 0.2497, 0.214, 0.7612], ["C", "2i", 0.2639, 0.294, 0.2265], ["O", "2i", 0.2859, 0.4562, 0.2359], ["Cl", "2i", 0.0195, 0.1814, 0.6139], ["Cl", "2i", 0.211, 0.4964, 0.8212], ["Cl", "2i", 0.2569, 0.9266, 0.9846], ["Cl", "2i", 0.4824, 0.7912, 0.3926]], "relaxed_in": "r²SCAN+rVV10", "before_relaxation": {"source": "a calculated one from the Materials Cloud three-dimensional crystals database, as copied in the data set Massive Atomic Diversity", "space_group": "P-1", "cell": {"a": 6.824, "b": 7.387, "c": 8.939, "alpha": 67.42, "beta": 80.33, "gamma": 87.6}, "sites": [["Cu", "2i", 0.243, 0.0153, 0.2149], ["Al", "2i", 0.2564, 0.1881, 0.7728], ["C", "2i", 0.2964, 0.2599, 0.1964], ["O", "2i", 0.3353, 0.411, 0.1918], ["Cl", "2i", 0.0636, 0.1254, 0.6266], ["Cl", "2i", 0.1713, 0.4377, 0.8242], ["Cl", "2i", 0.2542, 0.9212, 0.9932], ["Cl", "2i", 0.4458, 0.7733, 0.3697]]}}, "values": {"formation_energy_eV_per_atom": -1.267, "energy_above_hull_meV_per_atom": 134, "cohesive_energy_eV_per_atom": 4.23, "band_gap_eV": 4.02, "gap_is_direct": false, "least_direct_gap_eV": 4.05, "density_g_per_cm3": 2.39, "volume_Å3_per_atom": 22.64, "magnetic_order": "none", "dimensions_of_bonding": 1, "is_polar": false, "nearest_neighbours_Å": {"C–O": 1.13, "Cu–C": 1.8, "Al–Cl": 2.1}, "neighbours": {"Cu": "1 C at 1.80 Å and 3 Cl (1 at 2.34, 1 at 2.37 and 1 at 2.40 Å) [CuCCl₃ tetrahedron, uneven bonds, angles 93 to 126°]", "Al": "4 Cl at 2.10 to 2.18 Å [AlCl₄ tetrahedron, angles 105 to 113°]", "C": "1 O at 1.13 Å and 1 Cu at 1.80 Å (O–C–Cu 175°)", "O": "1 C at 1.13 Å", "Cl1, Cl3 and Cl4": "1 Al at 2.16 to 2.18 Å and 1 Cu at 2.34 to 2.40 Å (Al–Cl–Cu 109 to 115°)", "Cl2": "1 Al at 2.10 Å"}, "shortest_distances_of_other_pairs_Å": {"Cu–Al": 3.68}, "lowest_mixture_of_other_formulas": [{"formula": "CuCl2", "space_group": "C2/m", "share_of_atoms": 0.375, "formation_energy_eV_per_atom": -0.804, "structure_is_from": "the Materials Project"}, {"formula": "AlCl3", "space_group": "C2/m", "share_of_atoms": 0.333, "formation_energy_eV_per_atom": -1.856, "structure_is_from": "the Materials Project"}, {"formula": "Al2O3", "space_group": "R-3c", "share_of_atoms": 0.104, "formation_energy_eV_per_atom": -3.369, "structure_is_from": "the Materials Project"}, {"formula": "CO2", "space_group": "Pa-3", "share_of_atoms": 0.094, "formation_energy_eV_per_atom": -1.384, "structure_is_from": "the Materials Project"}, {"formula": "C", "share_of_atoms": 0.094}], "energy_above_that_mixture_meV_per_atom": 134}, "measured": ["Measured: volume 24.41 Å³/atom (298 K, diffraction)."], "notes_on_the_results": {"notes": ["DFT reaches this structure both by itself and after a learned potential has taken the relaxation's first steps. No distortion of lower symmetry was looked for, except any that an order of spins or orbitals brings, so the crystal may be unstable against one.", "The crystal's relaxation moved far from the starting structure.", "Through its 3 Cl, Cu shares corners with 3 Al. Through its 4 Cl, Al shares corners with 3 Cu. That count leaves out C and O.", "The strongest bonds, judged by their lengths, form chains, and the shortest contact between those is O–Cl at 3.13 Å.", "The formation energy is relative to fcc Cu, fcc Al, graphite, O₂ molecules and Cl₂ molecules.", "No moments survive from a start with parallel spins.", "The band gap is indirect, from the zone-boundary point k = (0.5, 0, 0) to a point near k = (0.17, 0.14, −0.24). The least direct gap lies at a point near k = (−0.21, 0.02, 0.15). Here k is in the reciprocal axes of the conventional cell."]}, "run_times": {"relaxation_and_ground_state": ["r²SCAN+rVV10 single point, 2 runs (16 atoms, spin-polarised): 9 s (24 k-points) and 12 s (30 k-points) on 16 vCPUs (AMD EPYC).", "r²SCAN+rVV10 relaxation, 4 runs (16 atoms): from 7 s (18 k-points, 2 steps) to 23 s (24 k-points, 11 steps) on 16 vCPUs (AMD EPYC), summing to 65 s.", "r²SCAN+rVV10 single point with band energies, 3 runs (16 atoms, 32 k-points): from 8 s (bands at 15 k-points) to 12 s (bands at 53 k-points) on 16 vCPUs (AMD EPYC), summing to 32 s.", "Together these used 31 vCPU-minutes."]}}